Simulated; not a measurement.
{"formula": "La4Se2Cl3", "space_group": "P-3m1", "property": "relaxed structure and formation energy", "method": {"name": "r²SCAN+rVV10", "program": "dft", "known_error": "On layered crystals in our tests, it missed measured formation enthalpies by 0.08 eV per atom and volumes by 1.9% on average. Its competing phases and elements may have used any of our builds. Put on one zero, their energies agreed within 0.13 meV per atom in nine of ten, but about one magnetic run in fifty ended in another state."}, "notes": ["The hull is built from a list of measured and predicted phases of these elements, in the same method. Most of those were relaxed by a learned potential and then loosely by DFT, which in a few left the potential's cell as it was.", "The states at the Fermi level are averaged over about 0.1 eV.", "A label such as La1 counts that element's sites, in the structure's order.", "The formation energy is relative to double hcp La, trigonal Se and Cl₂ molecules.", "Our list of phases has no other structure of this formula, so none was compared."], "values": {"formation_energy_eV_per_atom": -2.265, "energy_above_hull_meV_per_atom": 35, "cohesive_energy_eV_per_atom": 5.18, "band_gap_eV": 0.0, "states_at_fermi_level_per_eV_per_atom": 0.46, "unenhanced_sommerfeld_coefficient_mJ_per_K2_per_mol_of_atoms": 1.08, "density_g_per_cm3": 5.41, "volume_Å3_per_atom": 27.98, "magnetic_order": "none", "dimensions_of_bonding": 2, "is_polar": false, "nearest_neighbours_Å": {"La–Cl": 2.95, "La–Se": 2.95}, "neighbours": {"La1": "3 Cl at 2.95 Å and 3 Se at 2.95 Å [LaCl₃Se₃ octahedron]", "La2": "3 Se at 2.97 Å and 3 Cl at 3.00 Å [LaSe₃Cl₃ octahedron]", "Se": "6 La (3 at 2.95 and 3 at 2.97 Å)", "Cl1": "6 La at 3.00 Å", "Cl2": "3 La at 2.95 Å"}, "lowest_mixture_of_other_formulas": [{"formula": "LaSe", "space_group": "Fm-3m", "share_of_atoms": 0.444, "formation_energy_eV_per_atom": -2.274, "structure_is_from": "the Materials Project"}, {"formula": "LaCl", "space_group": "P6_3/mmc", "share_of_atoms": 0.333, "formation_energy_eV_per_atom": -1.954, "structure_is_by_analogy": true}, {"formula": "LaCl3", "space_group": "P6_3/m", "share_of_atoms": 0.222, "formation_energy_eV_per_atom": -2.871, "structure_is_from": "the Materials Project"}], "energy_above_that_mixture_meV_per_atom": 35}, "structure": {"cell": {"a": 4.26, "c": 16.018}, "sites": [["La", "2c", 0, 0, 0.3138], ["La", "2d", "1/3", "2/3", 0.1074], ["Se", "2d", "1/3", "2/3", 0.7883], ["Cl", "1a", 0, 0, 0], ["Cl", "2d", "1/3", "2/3", 0.4159]], "relaxed_in": "r²SCAN+rVV10", "before_relaxation": {"source": "a calculated one from the Alexandria database", "space_group": "P-3m1", "cell": {"a": 4.28, "c": 16.871}, "sites": [["La", "2c", 0, 0, 0.2998], ["La", "2d", "1/3", "2/3", 0.1041], ["Se", "2d", "1/3", "2/3", 0.7972], ["Cl", "1a", 0, 0, 0], ["Cl", "2d", "1/3", "2/3", 0.3975]]}}, "notes_on_the_results": {"notes": ["DFT reaches this structure both by itself and after a learned potential has taken the relaxation's first steps. No distortion of lower symmetry was looked for, except any that an order of spins or orbitals brings, so the crystal may be unstable against one.", "Through its 3 Se and 3 Cl, La1 shares edges with 9 La, and corners with 3 La (La–Se–La 179°). Through its 3 Se and 3 Cl, La2 shares edges with 12 La, and corners with 6 La (La–Se/Cl–La 179 to 180°).", "The strongest bonds, judged by their lengths, form layers, and the shortest contact between those is Cl–Cl at 3.65 Å.", "No lower state came from starting with parallel or opposed spins."]}, "run_times": {"relaxation_and_ground_state": ["The learned potential PET-MAD, first guess at the structure, which DFT may not use (9 atoms): 9 s on 4 vCPUs (AMD EPYC).", "r²SCAN+rVV10 single point, 3 runs (9 atoms): from 14 s (192 k-points, light settings) to 18 s (36 k-points, spin-polarised) on 4 vCPUs (Intel Xeon), summing to 50 s.", "r²SCAN+rVV10 single point, 8 runs (spin-polarised, light settings): from 7 s (9 atoms, 192 k-points) to 21 s (18 atoms, 96 k-points) on 16 vCPUs (Intel Xeon), summing to 1.8 min.", "r²SCAN+rVV10 relaxation, 4 runs (9 atoms): from 7 s (98 k-points, 5 steps) to 18 s (441 k-points, 4 steps) on 16 vCPUs, summing to 47 s.", "r²SCAN+rVV10 single point with band energies (9 atoms, 225 k-points, bands at 115 k-points): 15 s on 16 vCPUs (Intel Xeon).", "Together these used 49 vCPU-minutes."]}}